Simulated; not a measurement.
{"formula": "Sr3Pb3SnS8", "space_group": "R-3m", "property": "electric field gradients and quadrupole couplings", "method": {"name": "r²SCAN+rVV10", "program": "dft", "known_error": "In our tests on 74 crystals, 83 quadrupole couplings of various elements lay typically 10% from the measured ones, and within 25% four times in five, though small ones can be far off."}, "notes": ["The gradients are for atoms at rest. Vzz is the tensor's principal value of largest size. A coupling is the size of eQVzz/h, for the isotope's tabulated quadrupole moment Q (Stone, IAEA, INDC(NDS)-0833, 2021). A site's number counts its element's sites in the structure's order.", "Spin–orbit coupling is left out, which can move the gradients at and beside Pb and Sn. In our tests it moved some heavy elements' by next to nothing, and Bi's in Bi₂Se₃ by over half.", "We haven't compared a gradient at Pb with measurement, so the known error doesn't cover it."], "caution": "Some of these results are doubtful; see the notes after them.", "values": {"sites": {"Sr": {"Vzz_1e21_V_per_m2": 3.8, "asymmetry": 0.48, "isotope": "87Sr", "quadrupole_coupling_size_MHz": 28.0, "highest_NQR_line_MHz": 4.58}, "Pb": {"Vzz_1e21_V_per_m2": -5.39, "asymmetry": 0.94}, "Sn": {"Vzz_1e21_V_per_m2": -1.03, "asymmetry": 0.0}, "S1": {"Vzz_1e21_V_per_m2": 0.32, "asymmetry": 0.0, "Vzz_axis": "along c", "isotope": "33S", "quadrupole_coupling_size_MHz": 0.534, "highest_NQR_line_MHz": 0.267}, "S2": {"Vzz_1e21_V_per_m2": 7.62, "asymmetry": 0.02, "Vzz_axis": "towards a neighbouring Sn", "isotope": "33S", "quadrupole_coupling_size_MHz": 12.8, "highest_NQR_line_MHz": 6.39}}}, "structure": {"cell": {"a": 8.403, "c": 20.496}, "sites": [["Sr", "9d", 0.5, 0, 0.5], ["Pb", "9e", 0.5, 0, 0], ["Sn", "3b", 0, 0, 0.5], ["S", "6c", 0, 0, 0.2488], ["S", "18h", 0.1465, 0.8535, 0.5733]], "relaxed_in": "r²SCAN+rVV10", "starting_structure": "a calculated one from the Alexandria database"}, "ground_state": {"method": "r²SCAN+rVV10", "program": "dft", "energy_above_hull_meV_per_atom": 52, "magnetic_order": "none"}, "notes_on_the_results": {"notes": ["By Löwdin's projections, S1's p orbital along the axis of Vzz holds 1.59 electrons, and the two across it 1.59 each on average; S2's p orbital along the axis of Vzz holds 1.46 electrons, and the two across it 1.64 each on average. These counts move charge from anions to cations, so they compare only between sites with like neighbours, and to about 0.03 electron. In our tests an imbalance of under 0.2 electron followed the gradient poorly.", "Where the asymmetry is near 1, Vzz's sign and axis say little.", "The remaining notes are on the crystal's structure and ground state.", "Spin–orbit coupling narrows the gap in r²SCAN+rVV10 little, if at all. In our tests on such compounds of Pb, Bi or Po, that gap was typically 20 to 30% narrower than HSE06's, which may itself be too wide."]}, "run_times": {"this_property": ["r²SCAN+rVV10 single point with electric field gradients (15 atoms, 98 k-points): 36 s on 4 vCPUs (Intel Xeon).", "r²SCAN+rVV10 single point (15 atoms, 98 k-points): 47 s on 4 vCPUs (Intel Xeon).", "Together these used 5.5 vCPU-minutes."]}}